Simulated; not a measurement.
{"property": "capture of carriers at a defect's level", "host": "rock-salt MgO", "formula": "MgO", "space_group": "Fm-3m", "defect": "Rh on a site of Mg", "symbol": "Rh_Mg", "level": "(+2/+1)", "series": ["Capture at the levels of Rh_Mg in rock-salt MgO", "Capture at the (+2/+1) level of Rh_Mg in rock-salt MgO, alone and with a neighbouring defect", "Capture at the (+2/+1) level of defects on a site of Mg in rock-salt MgO", "Capture at the (+2/+1) level of Rh on a cation's site, in several hosts"], "method": "Every value is calculated by DFT, and not measured, in our plane-wave PAW DFT code. Each is under its method's name: the screened hybrid HSE06; DD-r²SCAN, which is r²SCAN with a share of 1/ε∞ = 0.333 of unscreened exact exchange; the middle-range hybrid HISS; or plain r²SCAN, whose gap is too narrow. The cell has 160 sites, on r²SCAN's lattice, with one mean-value k-point and smooth cutoffs centred on 510 eV (HSE06 and HISS) and 540 eV (DD-r²SCAN and r²SCAN). Each charge's start came from a search of many sites, shapes and spins in r²SCAN and HSE06. HSE06 relaxed those starts. To find two states that a downhill path joins, one charge's structure is then given the other charge and relaxed. Each method relaxed both states at those spins, and followed each along the line through the minima, with closed shells kept unpolarised. Lower electronic states were searched for at both minima's structures, and not at the other points. The points take a looser SCF tolerance than the default, which moved a test's energy by under 0.2 meV. Where the carrier leaves its orbital on the defect, the difference of the two curves is extended as a straight line. Levels have Kumagai and Oba's correction (Phys. Rev. B 89, 195205), and count from that method's own band edges. The ions beyond the cell are added, as a second vibration that a point charge displaces, to the relaxation energies, Huang–Rhys factors, light, barriers and cross-sections. Cross-sections follow Alkauskas, Yan and Van de Walle (Phys. Rev. B 90, 075202), on each method's anharmonic curves. All take HSE06's electron–phonon coupling with the bands within 26 meV of the edge, uncorrected for the cell's charge, and a point charge's Sommerfeld factor at HSE06's harmonic mean mass. That analysis is by our own code. There is no spin–orbit coupling, dispersion term, vibrational entropy or narrowing of the gap by vibrations.", "lab_check": {"result": "This kind missed most of the marks that were set before it was compared with measurements. Only its levels passed. The figures are HSE06's, mostly for Si, Ge and GaN, and no gate oxide or silicon nitride was checked.", "levels": "Passed in HSE06 and DD-r²SCAN, and missed in the other two. 55 of 57 were found, and missed by 0.13 eV on average (10% of the gap), and by up to 0.67. DD-r²SCAN's missed by 0.13, HISS's by 0.18 and r²SCAN's by 0.28. Differences within a host missed by 0.14 eV, which is 90% of their mean size, though those over 0.2 eV had the right sign in 93% of pairs. The only three in oxides (Ga₂O₃ and ZnO) were all about 0.4 eV too shallow (34 to 71% of their depth). HSE06's gaps of GaN and AlN are 8% too narrow, and the other hybrids' 5 to 16% too wide. Oxides' gaps may be further off.", "relaxation_energies": "Missed. 20 were too large by 0.17 eV on average (53% of the measured mean), as an offset and not a factor, and the other hybrids' were larger still. In GaN about 0.07 eV of that comes from how the measured ones are defined. Changes within a host were good to 28%, and those over 0.1 eV had the right sign in 96% of pairs. Ten phonon energies were 37% too low, largely as they leave out the ions beyond the cell.", "light": "Missed. All 16 energies were too low, by 0.45 eV on average (17%; DD-r²SCAN's missed by 12% and HISS's by 11%) and by up to 1.3 in ZnO, though changes over 0.2 eV within a host all had the right sign. Ten widths in GaN were within 11% on average, but their order was unreliable.", "cross_sections": "Missed badly. 30 of 44 got a value. The 16 that release under three times their relaxation energy were off by a median factor of 10, and by up to 10⁵. The other 14 were off by a median factor of about 6,000, and by up to 10¹⁰ or more, nearly all too low, as were all 7 at attractive centres.", "barriers": "Missed. The cross-sections' own had a value for only 11, which missed by 0.02 eV on average, or as much as their size. Of the 16 classical barriers on the curves, 8 were under 0.1 eV, and the rest were 0.12 to 2.3 eV. So a high barrier or a small cross-section here doesn't show that the real capture is slow."}, "known_error": "A random sample, of 69 levels of 25 defects, was repeated in HSE06 in a cell about twice as large, at one k-point. In gaps over 2 eV the levels moved by 0.3% of the gap on average, the relaxation energies by 1.5% of their mean and the barriers by 5% of theirs. In narrower gaps those were 1.3%, 7% and 27%, the last mostly in a few cases. Cross-sections typically moved under twofold, but at worst by over 10⁵ (in Ge). By the later, fuller set of those repeats, about one in nine distances between the minima, and one in seven Huang–Rhys factors, moved by 10% or more. Searching 26 crossings in all coordinates changed their barriers by about 20% of their mean, and lowered 5 by over 0.1 eV. In a small cell, VASP's HSE06 repeated 172 sums of the two relaxation energies to 0.3% of their mean in the wider gaps, and to 0.5% in the narrower. In one more it ended in another electronic state, and was 55% higher. A barrier that rests on an extended curve is rough. Searching 47 defects again, with three times the random moves, found a state that was over 0.1 eV lower at 5 of their 154 stable charges (3%), all in oxides.", "definitions": "Q is the mass-weighted distance along the straight line from the higher charge's minimum (x = 0) to the lower's (x = 1). A charge's relaxation energy is its energy at the other's structure above its own minimum. Its phonon energy is from the cell's curvature along Q about that minimum, and its Huang–Rhys factor counts the phonons in its relaxation. A barrier on the curves is the least classical energy at which the two states meet, with the carrier at its band's edge. Tunnelling or a crossing off the line can make a real activation energy far lower, and a repulsive centre's field adds to it. Marcus's is (released − λ)²/4λ, for the mean relaxation energy λ, where the two are within twofold. A capture is inverted if it releases more than the final charge's relaxation energy. Light's energies are vertical ones, between the level and that band's edge. They're given where they lie in the gap and both charges keep the carrier on the defect, and don't show that it glows. A width is at half height, for a Gaussian. It takes one vibration along the line for all those in the cell, and so is narrower than they would give wherever soft and stiff ones both take part. A cross-section is for direct capture by many phonons alone, into one final structure, and is the coefficient over √(3kT/m), with the density-of-states mass. It leaves out capture through excited or hydrogen-like states, other vibrations, Auger capture and light, so a real one can be far larger. The carrier is taken to be in its band, though many oxides trap holes by themselves. A host's atom between the sites, with an empty site beside it, has sometimes just swung aside by about 1 Å, with its bonds whole. A small v is a vacancy.", "notes_with_values_in_HSE06_unless_they_name_another_method": ["Some of these results are doubtful; see the notes after them."], "band_gap_eV": {"HSE06": 6.54, "DD-r²SCAN": 8.62, "HISS": 7.81, "r²SCAN": 5.69}, "level_above_valence_band_eV": {"HSE06": 0.67, "DD-r²SCAN": 1.55, "HISS": 1.03, "r²SCAN": 0.16}, "distance_between_the_minima_u½Å": {"HSE06": 0.98, "DD-r²SCAN": 1.02, "HISS": 1.01, "r²SCAN": 0.92}, "longest_move_of_an_atom_Å": {"HSE06": 0.08, "DD-r²SCAN": 0.09, "HISS": 0.08, "r²SCAN": 0.08}, "part_of_each_relaxation_energy_from_ions_beyond_the_cell_eV": 0.42, "states": [{"charge": 2, "net_spin_μB": 1, "structure_in_HSE06": "One Rh lies on a 6-fold site of Mg, with 6 O at 1.99 to 2.04 Å.", "relaxation_is_a_rough_one_from_an_extended_curve_in": "r²SCAN", "relaxation_energy_eV": {"HSE06": 1.01, "DD-r²SCAN": 1.1, "HISS": 1.11, "r²SCAN": 0.92}, "phonon_energy_meV": {"HSE06": 74, "DD-r²SCAN": 77, "HISS": 77, "r²SCAN": 71}, "Huang_Rhys_factor": {"HSE06": 13.0, "DD-r²SCAN": 14.0, "HISS": 14.0, "r²SCAN": 12.0}}, {"charge": 1, "net_spin_μB": 0, "structure_in_HSE06": "One Rh lies on a 6-fold site of Mg, with 6 O at 2.07 Å.", "relaxation_energy_eV": {"HSE06": 1.06, "DD-r²SCAN": 1.14, "HISS": 1.14, "r²SCAN": 0.97}, "phonon_energy_meV": {"HSE06": 74, "DD-r²SCAN": 76, "HISS": 76, "r²SCAN": 73}, "Huang_Rhys_factor": {"HSE06": 13.0, "DD-r²SCAN": 14.0, "HISS": 14.0, "r²SCAN": 12.0}}], "electron_capture": {"reaction": "Rh_Mg(+2) + e⁻ → Rh_Mg(+1)", "centre": "attractive", "energy_released_eV": {"HSE06": 5.87, "DD-r²SCAN": 7.07, "HISS": 6.78, "r²SCAN": 5.54}, "barrier_on_the_curves_eV": {"HSE06": "over 2.5", "DD-r²SCAN": "over 2.5", "HISS": "over 2.5", "r²SCAN": "over 2.5"}, "Marcus's_barrier_eV": {"HSE06": "over 2.5", "DD-r²SCAN": "over 2.5", "HISS": "over 2.5", "r²SCAN": "over 2.5"}, "emitted_light_eV": {"HSE06": 4.81, "DD-r²SCAN": 5.93, "HISS": 5.64, "r²SCAN": 4.56}, "its_width_at_0_K_eV": {"HSE06": 0.69, "DD-r²SCAN": 0.72, "HISS": 0.72, "r²SCAN": 0.67}, "absorbed_light_that_frees_the_carrier_eV": {"DD-r²SCAN": 8.17}, "doubts_on_the_cross_section": "In HSE06 the capture releases over three times its relaxation energy, where one vibration gives far too little, and other routes usually take over. The coupling along the line is very weak, as it is where symmetry forbids it, so other vibrations, or a band just past the edge, may carry the capture. The coupling is that of one of several orbitals of nearly the same energy, so the carrier's own may differ. An attractive centre often captures much faster through its hydrogen-like states.", "direct_multiphonon_cross_section_at_300_K_cm²": {"HSE06": "under 1e-24", "DD-r²SCAN": "under 1e-24", "HISS": "under 1e-24", "r²SCAN": "under 1e-24"}, "in_HSE06": {"coupling_eV_per_u½Å": 0.0, "coupling_taken_at": "Rh_Mg(+1)", "Sommerfeld_factor_at_300_K": 20.0}}, "hole_capture": {"reaction": "Rh_Mg(+1) + h⁺ → Rh_Mg(+2)", "centre": "repulsive", "energy_released_eV": {"HSE06": 0.67, "DD-r²SCAN": 1.55, "HISS": 1.03, "r²SCAN": 0.16}, "barrier_rests_on_an_extended_curve_in": "DD-r²SCAN, HISS and r²SCAN", "barrier_on_the_curves_eV": {"HSE06": 0.03, "DD-r²SCAN": 0.04, "HISS": 0.0}, "Marcus's_barrier_eV": {"HSE06": 0.03, "DD-r²SCAN": 0.04, "HISS": 0.0, "r²SCAN": 0.16}, "emitted_light_eV": {"DD-r²SCAN": 0.45}, "absorbed_light_that_frees_the_carrier_eV": {"HSE06": 1.73, "DD-r²SCAN": 2.69, "HISS": 2.18, "r²SCAN": 1.13}, "doubts_on_the_cross_section": "The coupling along the line is very weak, as it is where symmetry forbids it, so other vibrations, or a band just past the edge, may carry the capture.", "direct_multiphonon_cross_section_at_300_K_cm²": {"HSE06": 2.2e-22, "DD-r²SCAN": 2.8e-22, "HISS": 4.9e-22, "r²SCAN": 2.4e-24}, "its_range_among_the_hybrids_in_decades": 0.3, "in_HSE06": {"coupling_eV_per_u½Å": 0.0004, "coupling_taken_at": "Rh_Mg(+2)", "Sommerfeld_factor_at_300_K": 0.0013, "coefficient_at_300_K_cm³_per_s": 1.7e-15, "cross_section_cm²": {"150 K": 3e-23, "450 K": 5.4e-22}, "its_activation_energy_near_300_K_eV": 0.06}}, "agreement_between_methods": {"the_level_lies": {"in the gap's lower half": "HSE06, DD-r²SCAN, HISS and r²SCAN"}, "the_lower_barrier_on_the_curves_is": {"the hole's": "HSE06, DD-r²SCAN, HISS and r²SCAN"}, "the_electron's_capture_is": {"inverted": "HSE06, DD-r²SCAN, HISS and r²SCAN"}, "the_hole's_capture_is": {"not inverted": "HSE06, HISS and r²SCAN", "inverted": "DD-r²SCAN"}, "range_of_λ_among_the_hybrids_as_percent_of_its_mean": 9}, "atoms_in_HSE06": {"orbital_that_takes_the_carrier": "By Löwdin's projections at x = 0.5 and one k-point, which can make like atoms differ, it has 67% on Rh1 (mostly d), 7% on O1 (mostly p), 7% on O4 (mostly p), 7% on O2 (mostly p) and 7% on O3 (mostly p), and 0% on the half of the atoms that is furthest from the defect.", "bonds_and_near_distances_that_change_most_Å_from_+2_to_+1": ["O3–Mg4 2.289 → 2.171", "Mg1–O2 2.287 → 2.170", "Mg3–O4 2.289 → 2.173", "O1–Mg2 2.287 → 2.171", "O3–Rh1 1.987 → 2.068", "O2–Rh1 1.987 → 2.068"], "columns": "atom | place at x = 0, in Å from the defect's middle | move to x = 1, in Å | moments at x = 0 and 1, in μB | Bader charges likewise", "nearest_atoms": ["Rh1 | 0.00 0.00 0.00 | 0.00 0.00 0.00 | 0.70 0.00 | 1.62 1.28", "O1 | 1.99 0.00 0.00 | 0.08 0.00 0.00 | 0.06 0.00 | -1.45 -1.53", "O2 | -1.99 0.00 0.00 | -0.08 0.00 0.00 | 0.06 0.00 | -1.45 -1.54", "O3 | 0.00 -1.99 0.00 | 0.00 -0.08 0.00 | 0.06 0.00 | -1.45 -1.54", "O4 | 0.00 1.99 0.00 | 0.00 0.08 0.00 | 0.06 0.00 | -1.45 -1.54", "O5 | 0.00 0.00 2.04 | 0.00 0.00 0.02 | -0.01 0.00 | -1.49 -1.54", "O6 | 0.00 0.00 -2.04 | 0.00 0.00 -0.02 | -0.01 0.00 | -1.49 -1.53", "Mg1 | -4.27 0.00 0.00 | 0.04 0.00 0.00 | 0.00 0.00 | 1.74 1.74", "Mg2 | 4.27 0.00 0.00 | -0.04 0.00 0.00 | 0.00 0.00 | 1.74 1.74", "Mg3 | 0.00 4.28 0.00 | 0.00 -0.04 0.00 | 0.00 0.00 | 1.74 1.74", "Mg4 | 0.00 -4.28 0.00 | 0.00 0.04 0.00 | 0.00 0.00 | 1.74 1.74"]}, "curves_in_HSE06": {"columns": "x | Q in u½Å | the cell's energy in eV above its own minimum, of Rh_Mg(+2) | of Rh_Mg(+1). Brackets mark a point that the curve leaves out, as one charge's electrons are changing their state there or before it, and a dash one that wasn't obtained.", "points": ["-1.93 | -1.88 | 2.615 | 5.837", "-1.44 | -1.41 | 1.412 | 3.968", "-0.96 | -0.94 | 0.610 | 2.516", "-0.47 | -0.46 | 0.146 | 1.407", "0.00 | 0.00 | 0.000 | 0.639", "0.25 | 0.24 | 0.039 | 0.357", "0.50 | 0.49 | 0.155 | 0.158", "0.75 | 0.73 | 0.344 | 0.039", "1.00 | 0.98 | 0.587 | 0.000", "1.47 | 1.44 | (1.196) | 0.138", "1.98 | 1.94 | – | 0.599", "2.50 | 2.45 | – | 1.402", "3.04 | 2.97 | – | 2.606"]}, "host_crystal": {"primitive_cell_Å": ["2.1019 -2.1019 0.0000", "-2.1019 0.0000 -2.1019", "2.1019 2.1019 0.0000"], "supercell_matrix": [[1, 4, 5], [-1, -2, 3], [3, -2, -1]], "nearest_image_Å": 12.6, "means_over_directions_in_r²SCAN": {"optical_permittivity": 3.01, "static_permittivity": 9.8, "mean_longitudinal_optical_phonon_meV": 89}, "masses_of_one_band_and_valley_in_HSE06": {"electron": {"density_of_states": 0.36, "harmonic_mean": 0.36}, "hole": {"density_of_states": 2.3, "harmonic_mean": 0.86}}}, "notes_on_the_results": {"notes_with_values_in_HSE06_unless_they_name_another_method": ["In DD-r²SCAN, HISS and r²SCAN the carrier changes its orbital on the defect between the minima. The curves keep to one orbital, so barriers beyond that change are less sure."]}, "run_times": ["HSE06 relaxation and search for lower electronic states in our DFT code, 3 runs (160 atoms): 25 to 33 s each on one H100.", "HSE06 in our DFT code: both charges' relaxations, the points of both curves, and the searches for lower electronic states (160 atoms): 229 s on one H100.", "HSE06 relaxation of the perfect supercell, and band edges in the primitive cell, in our DFT code (160 atoms): 14 s on one H200.", "HSE06 electron–phonon couplings with the band edges in our DFT code (160 atoms): 128 s on one H100.", "DD-r²SCAN in our DFT code: both charges' relaxations, the points of both curves, and the searches for lower electronic states (160 atoms): 333 s on one H100.", "DD-r²SCAN relaxation of the perfect supercell, and band edges in the primitive cell, in our DFT code (160 atoms): 20 s on one H200.", "HISS in our DFT code: both charges' relaxations, the points of both curves, and the searches for lower electronic states (160 atoms): 273 s on one H100.", "HISS relaxation of the perfect supercell, and band edges in the primitive cell, in our DFT code (160 atoms): 35 s on one H200.", "r²SCAN in our DFT code: both charges' relaxations, the points of both curves, and the searches for lower electronic states (160 atoms): 898 s on 32 vCPUs (AMD EPYC 9755).", "r²SCAN relaxation of the perfect supercell, and band edges in the primitive cell, in our DFT code (160 atoms): 13 s on 32 vCPUs (AMD EPYC)."]}